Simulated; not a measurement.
{"formula": "Co5RhO8", "space_group": "R-3m", "property": "dielectric response", "method": {"name": "r²SCAN+U (U = 2.3 eV on Co) finite displacements for the vibrations and the Born charges, by forces and Berry phases, and HSE06 perturbation theory for the electronic permittivity, at 0 K, in its magnetic order", "program": "dft", "known_error": "In our tests of this method on magnetic insulators in which HSE06 gave a value, most of them with a U, the electronic permittivity was typically 5% from the measured one (12 crystals, whose mean errors reached 10%), and the static one typically 7% (15, many measured at room temperature, whose mean errors reached 21%)."}, "notes": ["Perturbation theory here doesn't take r²SCAN with spin, so the electronic permittivity is HSE06's, on the same structure.", "The indices and the reflectance, at normal incidence, hold well below the gap and above the vibrations, and the polarisability is by Clausius and Mossotti's relation. A single permittivity is a mean over directions, and the single index and the reflectance follow from the mean electronic permittivity. The principal indices are listed lowest first, and the birefringence is their spread.", "Tensors have x along a and y in the plane of a and b, and a Born tensor is that of the atom at its site's listed position, with a row for each direction of the field. An element's sites are numbered in the structure's order.", "The listed frequencies are harmonic, at Γ and transverse, with each degenerate set given once. Stability away from Γ wasn't calculated.", "The remaining notes are on the crystal's structure and ground state.", "In our tests on oxides, the gap in r²SCAN with a U missed measured ones by 0.5 eV on average, and was about as often too wide as too narrow.", "r²SCAN+U can choose the wrong magnetic order, or give one to a crystal that really has none."], "values": {"static_permittivity": 9.24, "electronic_permittivity": 5.95, "ionic_permittivity": 3.29, "refractive_index": 2.44, "principal_refractive_indices": [2.423, 2.423, 2.472], "birefringence": 0.05, "reflectance_below_the_gap": 0.175, "electronic_polarisability_Å3_per_formula_unit": 20.5, "static_permittivity_tensor": [[9.21, 0, 0], [0, 9.21, 0], [0, 0, 9.3]], "electronic_permittivity_tensor": [[5.87, 0, 0], [0, 5.87, 0], [0, 0, 6.11]], "born_charges_e": [{"site": "Co1", "mean": 2.41, "tensor": [[2.42, 0, 0], [0, 2.42, 0], [0, 0, 2.39]]}, {"site": "Co2", "mean": 2.57, "tensor": [[2.11, 0, 0], [0, 3.49, -0.63], [0, -0.72, 2.11]]}, {"site": "Rh", "mean": 2.52, "tensor": [[1.8, 0, 0], [0, 1.8, 0], [0, 0, 3.94]]}, {"site": "O1", "mean": -1.87, "tensor": [[-1.88, 0, 0], [0, -1.88, 0], [0, 0, -1.85]]}, {"site": "O2", "mean": -1.88, "tensor": [[-1.87, -0.01, -0.06], [-0.01, -1.89, 0.04], [-0.03, 0.02, -1.89]]}], "infrared_active_frequencies_cm-1": [204, 208, 223, 344, 365, 380, 457, 506, 527, 562, 566, 623, 648, 674], "permittivity_that_each_adds": [0.21, 0.19, 0.29, 0.0, 0.11, 0.09, 0.0, 0.11, 0.04, 1.22, 0.5, 0.19, 0.28, 0.05], "other_optical_frequencies_cm-1": [193, 196, 240, 434, 446, 491, 515, 516, 529, 598, 603, 676], "highest_polar_longitudinal_frequency_cm-1": 709}, "structure": {"cell": {"a": 5.742, "c": 14.481}, "sites": [["Co", "6c", 0, 0, 0.3736], ["Co", "9d", 0.5, 0, 0.5], ["Rh", "3a", 0, 0, 0], ["O", "6c", 0, 0, 0.2366], ["O", "18h", 0.152, 0.848, 0.0929]], "relaxed_in": "r²SCAN+U (U = 2.3 eV on Co)", "starting_structure": "a guess, made by putting other elements into another crystal's structure, and relaxing or resizing it with learned potentials"}, "ground_state": {"method": "r²SCAN+U", "program": "dft", "energy_above_hull_meV_per_atom": 3, "magnetic_order": "antiferromagnetic"}, "notes_on_the_results": {"notes": ["Of the 3.29 that the ions add to the mean permittivity, 1.22 comes from the vibration at 562 cm⁻¹ (kinetic energy 72% O and 24% Co), 0.50 from that at 566 cm⁻¹ (77% O, 12% Rh and 11% Co) and 0.29 from that at 223 cm⁻¹ (77% Co and 14% O). The lowest vibration that adds 0.1 or more is at 204 cm⁻¹ (65% Co and 27% Rh), and adds 0.21. The polar vibrations' mean frequency, weighted by what each adds and taken over inverse squares, is 370 cm⁻¹.", "The lowest optical vibration's kinetic energy is 93% Co, and the highest one's 100% O.", "The structure's symmetry forbids piezoelectricity.", "For comparison, the crystal was relaxed again and calculated wholly in PBEsol, with a U of 3.32 eV on Co. Its volume there is 1.7% smaller. Its gap on the k-mesh is then 1.17 eV. That gives a mean electronic permittivity of 8.81 and a static one of 12.0, with the lowest vibration at 188 cm⁻¹. That relaxation, and any run in PBEsol with phonons or Berry phases, count in this record's times, but not in its values."]}, "run_times": {"this_property": ["r²SCAN+U finite-difference Γ-point phonons with their ground state (28 atoms, 64 k-points, spin-polarised): 26 min on 16 vCPUs (Intel Xeon).", "r²SCAN+U single point with Berry-phase polarisation, 12 runs (28 atoms, 5×5×5 k-mesh, spin-polarised): 18 s to 4.4 min each on 16 vCPUs (Intel Xeon), summing to 30 min.", "HSE06 single point (28 atoms, 25 k-points, spin-polarised): 5.1 min on 16 vCPUs (Intel Xeon).", "HSE06 DFPT permittivity and Born charges with their ground state (28 atoms, 25 k-points, further k-points of its own for the field's response, spin-polarised): 10 min on 32 vCPUs (Intel Xeon).", "PBEsol+U single point, 2 runs (28 atoms, 32 k-points, spin-polarised): 24 to 31 s each on 4 vCPUs (Intel Xeon).", "PBEsol+U single point (28 atoms, 196 k-points, spin-polarised): 24 s on 16 vCPUs (Intel Xeon).", "PBEsol+U search for the lowest filling of the orbitals (28 atoms, 16 k-points, spin-polarised, light settings): 4.4 min on 4 vCPUs (Intel Xeon).", "PBEsol+U relaxation (28 atoms, 32 k-points, spin-polarised, 5 steps): 9 s on 16 vCPUs (AMD EPYC).", "PBEsol+U single point with band energies, 2 runs (28 atoms, 196 k-points, spin-polarised): 29 s (bands at 23 k-points) and 50 s (bands at 47 k-points) on 16 vCPUs (Intel Xeon).", "PBEsol+U DFPT Γ-point phonons, permittivity and Born charges with their ground state (28 atoms, 108 k-points, further k-points of its own for the field's response, spin-polarised): 13 min on 16 vCPUs (Intel Xeon).", "Together these used 26 vCPU-hours."]}}